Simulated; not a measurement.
{"formula": "Gd4NCl5", "space_group": "C2/m", "property": "Mössbauer parameters", "of": {"nucleus": "155Gd"}, "method": {"name": "r²SCAN", "program": "dft", "known_error": "In our tests its isomer shifts missed 17 measured ones by 0.02 mm/s on average, of a range of 0.7."}, "notes": ["The parameters are for atoms at rest. Velocities are for the γ ray of 86.5 keV. The coupling is eQVzz, for the ground level's tabulated quadrupole moment Q of +1270 mb (Stone, IAEA, INDC(NDS)-0833, 2021). A site's number counts its element's sites in the structure's order.", "The isomer shift is against a source in SmPd₃, from the density at the nucleus by a straight line that is fitted to the measured shifts of 17 sites. Thirteen of those sites are in closely related silicides, and none is in an oxide. In our tests on three metals, Vzz was 0.4 to 1.6 times the measured one.", "Spin–orbit coupling is left out, which can move the gradients at and beside Gd. In our tests it moved some heavy elements' by next to nothing, and Bi's in Bi₂Se₃ by over half.", "The gradients are those of the magnetic state, whose order, uneven filling of the orbitals or slight distortion can give a site a gradient or an asymmetry that the structure's symmetry forbids.", "Where the asymmetry is near 1, the signs and Vzz's axis say little.", "The remaining notes are on the crystal's structure and ground state.", "r²SCAN can choose the wrong magnetic order, or give one to a crystal that really has none."], "caution": "The crystal's structure or ground state is in some doubt; see the notes after the results.", "values": {"sites": {"Gd1": {"isomer_shift_mm_per_s": 0.68, "quadrupole_coupling_mm_per_s": 1.44, "Vzz_1e21_V_per_m2": 3.28, "asymmetry": 0.94, "Vzz_axis": "at 86° to its shortest bond (to N)"}, "Gd2": {"isomer_shift_mm_per_s": 0.68, "quadrupole_coupling_mm_per_s": 2.33, "Vzz_1e21_V_per_m2": 5.29, "asymmetry": 0.66, "Vzz_axis": "at 84° to its shortest bond (to N)"}}, "mean_isomer_shift_mm_per_s": 0.68}, "structure": {"cell": {"a": 16.868, "b": 3.704, "c": 7.747, "beta": 104.38}, "sites": [["Gd", "4i", 0.1445, 0, 0.0822], ["Gd", "4i", 0.4986, 0, 0.2094], ["N", "2a", 0, 0, 0], ["Cl", "2c", 0, 0, 0.5], ["Cl", "4i", 0.3278, 0, 0.169], ["Cl", "4i", 0.3353, 0, 0.6484]], "relaxed_in": "r²SCAN", "starting_structure": "a calculated one from the Open Quantum Materials Database"}, "ground_state": {"method": "r²SCAN", "program": "dft", "energy_above_hull_meV_per_atom": 32, "magnetic_order": "antiferromagnetic"}, "notes_on_the_results": {"notes": ["No hyperfine field is given, since in our tests at Eu and Gd its contact part was 3 to 8 times the whole measured field.", "The remaining notes are on the crystal's structure and ground state.", "In its magnetic order, a distortion strains the crystal by up to 0.4% and shifts atoms by up to 0.04 Å, which is averaged out in the structure that is given.", "In r²SCAN, a gap as narrow as this crystal's is often half the real one, or less."]}, "run_times": {"this_property": ["r²SCAN single point with electric field gradients (20 atoms, 96 k-points, spin-polarised): 81 s on 16 vCPUs (AMD EPYC)."]}}